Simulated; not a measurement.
{"formula": "Cu3TiF8", "space_group": "P1", "property": "Bader charges", "method": {"name": "r²SCAN+U (U = 3 eV on Cu and 1.4 eV on Ti), with Bader's analysis of the density", "program": "our DFT code", "known_error": "In our tests on over 100 crystals, our DFT code's and VASP's mean charges of an element differed by 0.01 e in the median, and by about 0.3 e at most, in perchlorates, where our DFT code's match a calculation with all the electrons."}, "notes": ["Sites are numbered by element in the order of the structure's list, and are given only where an element's atoms differ by 0.05 e or more.", "A Bader charge is not an oxidation state: in a salt it's usually smaller, and in an alloy it also counts how the atoms share the space.", "Our own script averages the atoms' charges, and gives any maximum of the density on a bond between two like atoms of a non-metal or metalloid to those atoms.", "The remaining notes are on the crystal's structure and ground state.", "In our tests on five chlorides and bromides, the gap in r²SCAN with a U was up to 1.5 eV too narrow. We have tested no fluoride, whose gap may be several eV too narrow.", "r²SCAN+U can choose the wrong magnetic order, or give one to a crystal that really has none.", "With a U, an order of the d orbitals can distort a crystal far more than it really does."], "caution": "The crystal's structure or ground state is in some doubt; see the notes after the results.", "structure": {"cell": {"a": 4.734, "b": 4.891, "c": 6.698, "alpha": 93.48, "beta": 92.81, "gamma": 95.65}, "sites": [["Cu", "1a", 0, 0, 0], ["Cu", "1a", 0.2538, 0.9104, 0.4058], ["Cu", "1a", 0.5556, 0.5203, 0.2684], ["Ti", "1a", 0.4768, 0.4835, 0.7754], ["F", "1a", 0.2117, 0.1643, 0.7847], ["F", "1a", 0.2256, 0.6322, 0.5899], ["F", "1a", 0.2647, 0.1871, 0.2118], ["F", "1a", 0.2845, 0.6512, 0.9796], ["F", "1a", 0.6274, 0.3282, 0.5493], ["F", "1a", 0.7143, 0.3356, 0.96], ["F", "1a", 0.7362, 0.8013, 0.7855], ["F", "1a", 0.8148, 0.8391, 0.2166]], "relaxed_in": "r²SCAN+U (U = 3 eV on Cu and 1.4 eV on Ti)", "starting_structure": "a calculated one from the Alexandria database"}, "values": {"mean_charges_e": {"Cu": 1.03, "Ti": 2.57, "F": -0.71}, "charges_of_unlike_sites_e": {"Cu1": 1.4, "Cu2": 0.82, "Cu3": 0.88}, "mean_basin_volumes_Å3": {"Cu": 12.7, "Ti": 6.5, "F": 13.7}}, "ground_state": {"method": "r²SCAN+U", "program": "our DFT code", "energy_above_hull_meV_per_atom": 87, "magnetic_order": "antiferromagnetic", "kind_of_order_is_decided_in_this_method": false}, "notes_on_the_results": {"notes": ["The remaining notes are on the crystal's structure and ground state.", "The crystal's relaxation began in space group C222 with 12 atoms in the primitive cell, and didn't keep that symmetry.", "The lowest calculated mixture of competing phases rests on the fitted energy of Cu, with which that metal's compounds are usually off by 0.1 eV for each of its atoms, and seldom by over 0.3. Alloys and other metal-rich compounds of Cu are left out in r²SCAN+U, and one of them might lower the mixture.", "The magnetic order is undecided, since a start with parallel spins from this structure ends lower.", "Against the structure on which the magnetic orders were first compared, the lowest one's relaxation strains the crystal by up to 22.5% and shifts atoms by up to 1.00 Å.", "Relaxed from the crystal's structure, a start with parallel spins ends as low or lower, so the magnetic order is in doubt."]}, "run_times": {"this_property": ["Our DFT code, r²SCAN+U single point with Bader charges (24 atoms, 288 k-points, spin-polarised): 4.4 min on 16 vCPUs (AMD EPYC)."]}}